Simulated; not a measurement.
{"material": "amorphous SiO₂/largely crystalline HfO₂ with an oxide layer of 50% Ba and 50% Dy", "family": "dipole layers between amorphous silica and largely crystalline hafnia", "design": {"dopant": "Dy", "codopant": "Ba", "share": 50}, "added_cations_1e14_per_cm2": {"Ba": 3.63, "Dy": 3.63}, "method": "Learned potentials made this structure. NEP89 quenched the two films, and PET-MAD relaxed them, and then, with every mass set to 25 u, melted the middle of the stack at 5000 K, held it at 3200 K for 4.5 ps, cooled it to 1400 K in 9 ps and then to 100 K, and relaxed it. r²SCAN in our DFT code at 500 eV (PAW, Γ point, dipole correction) then relaxed it for up to 12 steps, towards 0.12 eV/Å. Atoms tagged 0 stayed where the potentials put them, and those tagged 2 moved as one body. The undoped stacks' and crystalline oxides' values were calculated beforehand in our DFT code, with the same PAW files. A threshold shift is the vacuum step of a blank, which is the same stack with a layer of HfO₂, less this stack's. The learned potential is poor for open 4f shells, so it melted Y in place of Dy, and only the DFT relaxation tells the two apart. There Dy is trivalent, with its 4f electrons held in the core, so their levels are left out of the gap.", "check_against_measurements": "This method missed its check: for six elements, differences between mean shifts were 0.32 V off, where 0.25 was allowed and predicting no change gives 0.44. That supports a large change's direction, and not its size. The other quantities are unchecked. No measured shift was compared for Ba. Measured with Dy alone, in other stacks: about −0.25 V from a 1 nm cap, of which an unknown share reached the interface (Van Elshocht et al., Journal of Vacuum Science and Technology B 27, 209, 2009).", "limits": "There is no silicon channel, gate metal or fixed charge, and the layer was put at the interface by hand. The potentials have no explicit long-range electrostatics. PET-MAD's energies favour large dipoles more than r²SCAN's do, so it probably exaggerates differences between layers. The slab's free faces can set its gap. The melt's height is fixed by an assumed volume for each oxide, which the added thickness mostly repeats.", "note": "This is one small glass. Its step scatters from glass to glass by 0.6 to 1.2 V, depending on the layer, so only the mean of many is a prediction. A state's shares are as our DFT code divides it among the atoms, and another division would give other shares.", "caution": "Some of these results are doubtful; see the notes after them.", "zero_of_the_shifts": "The blank only adds HfO₂ to HfO₂, which should shift nothing, yet its vacuum step lies 0.26 ± 0.05 V from that of the stack with no layer, for an unknown cause. So the zero of these shifts is unsure by about that much, and those from the blank were mostly more negative than the measured ones.", "threshold_shift_of_all_cells_V": {"mean": -0.98, "standard_error": 0.08, "cells": 128, "mean_from_the_stack_with_no_layer": -0.715}, "r2SCAN": {"vacuum_step_hafnia_less_silica_eV": -0.58, "slab_gap_eV": 3.696, "highest_filled_state_shares": {"O": 0.94, "Si": 0.0, "Hf": 0.01, "Ba": 0.02, "Dy": 0.02}, "lowest_empty_state_shares": {"O": 0.4, "Si": 0.0, "Hf": 0.6, "Ba": 0.0, "Dy": 0.0}, "threshold_shift_V": -0.759, "largest_force_left_eV_per_angstrom": 0.085, "dopants": {"Ba": {"effective_coordination_number": 5.11, "oxygen_bond_angstrom": 2.703, "share_of_its_oxygens_on_Si": 0.43, "share_of_its_oxygens_on_Hf": 0.52}, "Dy": {"effective_coordination_number": 5.44, "oxygen_bond_angstrom": 2.271, "share_of_its_oxygens_on_Si": 0.39, "share_of_its_oxygens_on_Hf": 0.56}}, "Si_O_Si_bridges": 44, "oxygens_on_one_Si": 8, "O_O_bonds": 0}, "structure_from_the_learned_potentials": {"cell_angstrom": [10.5, 10.5, 30.0], "elements": "O Si O O O O Si O O O Si O O O Si O O Si O Si O Si O O O Si O Si Si O Si Si O O O O Si O O O O O Si O O O O O Si Si Si Si O O O O O O O O Si O O Si Si Si O O Si O Si O Hf O O O Hf Hf Hf O O O Hf Hf O O O Hf Hf O O Hf O O O O Hf O O Hf Hf Hf O O O O O O Hf O Hf O O O O O Hf O Hf Hf O Hf O Hf O O O O O O Hf O Hf O O O O O Hf Hf O O O O Ba Dy O O Dy O Dy O O O Ba O O Ba Dy Ba O O", "tags": "101011110110010110111010100010111101110000100001001010100100000101101100222222211122122112121111122112221122211121212121212121212211221212111211111111111111111111", "positions_angstrom": [[6.955, 1.936, 14.285], [9.276, 6.598, 9.087], [1.114, 10.406, 10.495], [2.996, 5.014, 5.37], [7.464, 3.248, 10.716], [9.307, 8.692, 12.13], [0.372, 5.503, 12.866], [8.552, 9.85, 14.556], [1.563, 6.036, 7.101], [8.737, 6.478, 10.592], [0.153, 0.991, 11.291], [9.256, 2.443, 7.655], [2.486, 1.594, 9.095], [6.926, 0.883, 11.713], [8.118, 1.306, 7.544], [10.323, 0.518, 12.846], [1.479, 6.785, 12.892], [5.619, 5.34, 8.641], [3.372, 0.646, 11.468], [2.654, 0.332, 10.082], [9.42, 6.233, 13.07], [3.418, 9.474, 7.624], [2.756, 4.25, 10.416], [8.483, 7.932, 8.569], [4.901, 0.484, 13.48], [4.455, 5.193, 6.073], [5.246, 6.572, 5.711], [1.819, 4.564, 6.438], [6.086, 1.556, 13.001], [4.248, 5.209, 7.731], [3.348, 0.237, 13.036], [1.269, 3.767, 10.474], [0.413, 8.825, 14.195], [0.439, 4.927, 11.343], [0.328, 7.123, 9.034], [7.06, 7.477, 12.412], [9.647, 9.603, 13.442], [2.854, 9.143, 13.075], [0.644, 3.569, 8.942], [4.739, 2.2, 7.787], [10.146, 8.079, 6.66], [4.772, 8.794, 7.049], [8.598, 7.214, 12.042], [6.522, 4.073, 8.122], [7.016, 1.912, 6.51], [3.622, 9.763, 9.227], [6.17, 6.789, 8.169], [5.362, 2.848, 12.187], [5.922, 2.996, 7.031], [5.887, 7.631, 6.796], [7.702, 1.64, 10.505], [8.675, 8.676, 7.143], [0.936, 2.401, 11.38], [8.685, 10.321, 7.192], [9.264, 1.209, 10.537], [0.257, 4.085, 6.335], [2.465, 3.141, 6.959], [0.667, 4.404, 14.0], [2.119, 8.528, 7.478], [7.323, 1.287, 8.958], [10.026, 3.853, 7.788], [3.101, 0.407, 6.891], [5.366, 3.873, 5.771], [6.211, 4.026, 11.431], [0.922, 7.451, 7.54], [6.036, 6.422, 13.174], [4.512, 6.533, 12.77], [9.201, 5.213, 8.189], [1.865, 8.087, 13.839], [5.528, 5.063, 10.251], [3.167, 1.871, 7.639], [7.318, 8.254, 6.306], [9.765, 2.427, 23.1], [8.41, 9.431, 24.561], [3.159, 5.927, 24.57], [8.41, 5.926, 24.562], [9.778, 5.926, 23.093], [7.108, 4.174, 24.199], [9.778, 9.428, 23.092], [9.584, 5.805, 20.924], [4.321, 7.701, 18.974], [6.826, 4.204, 18.97], [1.863, 7.676, 24.2], [7.115, 7.677, 24.192], [1.86, 6.09, 20.402], [8.351, 0.691, 22.61], [5.96, 2.429, 24.628], [0.313, 2.45, 18.141], [8.364, 7.661, 20.414], [3.102, 4.169, 22.619], [6.442, 1.96, 17.379], [1.855, 0.679, 24.207], [1.207, 6.084, 17.449], [4.307, 9.431, 20.973], [6.981, 7.623, 18.865], [1.385, 9.322, 17.448], [5.629, 9.298, 19.037], [0.707, 2.427, 24.63], [5.63, 4.174, 22.815], [5.589, 2.548, 18.986], [3.025, 4.283, 20.456], [4.525, 5.927, 23.098], [0.382, 4.174, 22.817], [5.97, 5.932, 24.62], [7.112, 9.676, 20.298], [9.475, 2.493, 21.038], [3.114, 7.679, 22.616], [5.629, 0.681, 22.816], [4.513, 2.428, 23.107], [1.454, 3.791, 19.345], [2.988, 0.529, 20.426], [9.183, 9.334, 17.29], [5.971, 9.426, 24.622], [9.606, 2.16, 16.298], [5.64, 7.679, 22.804], [9.402, 0.945, 18.789], [7.108, 0.68, 24.199], [7.152, 5.967, 20.705], [4.525, 9.429, 23.1], [0.119, 9.676, 18.862], [3.151, 2.43, 24.588], [3.042, 7.715, 20.534], [8.352, 4.168, 22.611], [8.248, 4.142, 20.443], [0.718, 5.93, 24.624], [1.441, 1.037, 19.219], [3.159, 9.43, 24.572], [3.909, 2.418, 20.863], [0.381, 0.681, 22.816], [3.1, 0.691, 22.621], [5.714, 5.921, 19.191], [5.735, 5.976, 17.218], [1.857, 4.174, 24.206], [8.402, 2.429, 24.579], [4.434, 0.602, 18.964], [0.392, 7.678, 22.807], [9.512, 4.087, 18.752], [8.365, 7.679, 22.606], [8.382, 0.786, 20.545], [0.336, 5.649, 19.121], [9.564, 9.511, 20.915], [0.717, 9.424, 24.623], [4.343, 5.902, 20.948], [6.103, 9.589, 17.134], [3.329, 0.112, 16.476], [0.124, 7.737, 16.408], [2.336, 7.639, 15.283], [9.982, 7.604, 19.127], [0.722, 2.345, 14.74], [6.701, 4.986, 12.622], [7.118, 7.58, 16.492], [2.416, 1.041, 14.074], [6.3, 6.495, 14.749], [8.883, 6.472, 16.351], [3.16, 6.631, 10.768], [1.812, 9.244, 20.26], [6.923, 2.194, 20.446], [7.62, 4.208, 15.842], [7.982, 0.551, 16.379], [3.384, 5.522, 16.178], [4.275, 4.221, 18.88], [1.69, 2.472, 16.666]]}, "structure_after_r2SCAN": {"cell_angstrom": [10.5, 10.5, 30.0], "elements": "O Si O O O O Si O O O Si O O O Si O O Si O Si O Si O O O Si O Si Si O Si Si O O O O Si O O O O O Si O O O O O Si Si Si Si O O O O O O O O Si O O Si Si Si O O Si O Si O Hf O O O Hf Hf Hf O O O Hf Hf O O O Hf Hf O O Hf O O O O Hf O O Hf Hf Hf O O O O O O Hf O Hf O O O O O Hf O Hf Hf O Hf O Hf O O O O O O Hf O Hf O O O O O Hf Hf O O O O Ba Dy O O Dy O Dy O O O Ba O O Ba Dy Ba O O", "tags": "101011110110010110111010100010111101110000100001001010100100000101101100222222211122122112121111122112221122211121212121212121212211221212111211111111111111111111", "positions_angstrom": [[7.216, 1.869, 14.206], [9.276, 6.598, 9.087], [1.239, 10.493, 10.629], [2.996, 5.014, 5.37], [7.573, 3.288, 10.676], [9.356, 8.822, 11.935], [0.436, 5.714, 12.72], [8.595, 9.709, 14.421], [1.563, 6.036, 7.101], [8.729, 6.457, 10.56], [0.218, 1.11, 11.281], [9.256, 2.443, 7.655], [2.486, 1.594, 9.095], [7.069, 0.9, 11.656], [8.118, 1.306, 7.544], [10.26, 0.671, 12.8], [1.558, 6.974, 12.637], [5.619, 5.34, 8.641], [3.642, 0.833, 11.321], [2.743, 0.378, 10.092], [9.488, 6.44, 12.972], [3.418, 9.474, 7.624], [2.786, 4.33, 10.343], [8.483, 7.932, 8.569], [5.066, 0.516, 13.418], [4.455, 5.193, 6.073], [5.246, 6.572, 5.711], [1.819, 4.564, 6.438], [6.282, 1.564, 12.961], [4.248, 5.209, 7.731], [3.542, 0.324, 12.85], [1.296, 3.866, 10.44], [0.579, 9.002, 13.932], [0.457, 5.059, 11.227], [0.328, 7.123, 9.034], [7.059, 7.622, 12.125], [9.705, 9.672, 13.294], [3.017, 9.249, 12.68], [0.644, 3.569, 8.942], [4.739, 2.2, 7.787], [10.146, 8.079, 6.66], [4.772, 8.794, 7.049], [8.63, 7.354, 11.912], [6.522, 4.073, 8.122], [7.016, 1.912, 6.51], [3.622, 9.763, 9.227], [6.17, 6.789, 8.169], [5.553, 2.904, 12.245], [5.922, 2.996, 7.031], [5.887, 7.631, 6.796], [7.812, 1.682, 10.456], [8.675, 8.676, 7.143], [0.982, 2.532, 11.415], [8.685, 10.321, 7.192], [9.388, 1.296, 10.41], [0.257, 4.085, 6.335], [2.465, 3.141, 6.959], [0.795, 4.659, 13.857], [2.119, 8.528, 7.478], [7.323, 1.287, 8.958], [10.026, 3.853, 7.788], [3.101, 0.407, 6.891], [5.366, 3.873, 5.771], [6.344, 4.075, 11.417], [0.922, 7.451, 7.54], [6.178, 6.554, 13.026], [4.607, 6.526, 12.784], [9.201, 5.213, 8.189], [2.019, 8.281, 13.541], [5.573, 5.067, 10.25], [3.167, 1.871, 7.639], [7.318, 8.254, 6.306], [10.247, 2.793, 22.7], [8.892, 9.797, 24.16], [3.642, 6.293, 24.17], [8.892, 6.292, 24.161], [10.26, 6.292, 22.693], [7.591, 4.54, 23.799], [10.26, 9.794, 22.691], [10.06, 6.163, 20.53], [4.763, 8.06, 18.589], [7.267, 4.561, 18.621], [2.345, 8.042, 23.8], [7.597, 8.043, 23.791], [2.332, 6.443, 20.01], [8.834, 1.057, 22.21], [6.442, 2.795, 24.228], [0.743, 2.794, 17.811], [8.861, 8.016, 20.01], [3.584, 4.535, 22.219], [6.853, 2.312, 17.103], [2.338, 1.045, 23.807], [1.694, 6.368, 17.092], [4.774, 9.785, 20.582], [7.441, 8.018, 18.518], [1.848, 9.654, 17.106], [6.074, 9.654, 18.703], [1.19, 2.793, 24.229], [6.113, 4.541, 22.415], [6.004, 2.917, 18.702], [3.479, 4.653, 20.069], [5.008, 6.293, 22.697], [0.864, 4.54, 22.417], [6.452, 6.298, 24.22], [7.561, 10.078, 19.934], [9.969, 2.861, 20.635], [3.596, 8.045, 22.215], [6.112, 1.047, 22.415], [4.996, 2.794, 22.706], [1.889, 4.118, 19.012], [3.437, 0.882, 20.058], [9.619, 9.686, 16.991], [6.453, 9.792, 24.221], [9.959, 2.442, 15.98], [6.123, 8.045, 22.403], [9.847, 1.313, 18.429], [7.591, 1.046, 23.798], [7.641, 6.337, 20.327], [5.007, 9.795, 22.699], [0.564, 10.05, 18.492], [3.634, 2.796, 24.188], [3.488, 8.075, 20.144], [8.835, 4.534, 22.211], [8.713, 4.5, 20.062], [1.201, 6.297, 24.224], [1.902, 1.388, 18.839], [3.641, 9.796, 24.171], [4.401, 2.788, 20.471], [0.864, 1.047, 22.416], [3.583, 1.057, 22.22], [6.181, 6.302, 18.842], [6.228, 6.354, 16.904], [2.339, 4.54, 23.806], [8.884, 2.795, 24.179], [4.882, 0.968, 18.623], [0.874, 8.044, 22.406], [9.945, 4.442, 18.338], [8.847, 8.045, 22.206], [8.83, 1.158, 20.166], [0.809, 5.971, 18.746], [10.032, 9.869, 20.513], [1.2, 9.79, 24.222], [4.809, 6.271, 20.565], [6.515, 9.971, 16.809], [3.746, 0.525, 16.209], [0.558, 8.036, 16.18], [2.602, 7.906, 14.948], [10.496, 7.942, 18.735], [0.993, 2.586, 14.461], [6.855, 5.102, 12.537], [7.587, 8.015, 16.103], [2.555, 1.094, 13.838], [6.611, 6.791, 14.529], [9.295, 6.802, 16.144], [3.307, 6.708, 10.698], [2.281, 9.614, 19.898], [7.396, 2.584, 20.115], [8.127, 4.588, 15.822], [8.27, 0.872, 16.078], [3.946, 5.914, 15.748], [4.716, 4.588, 18.497], [2.073, 2.775, 16.303]]}, "notes_on_the_results": {"known_limit": "Where our DFT code holds a lanthanide's 4f shell in the core, it uses pslibrary's PAW files with an added f projector. That projector was set by agreement with VASP, so a repeat in VASP isn't wholly independent. "}, "run_times": ["melt and quench of 2 cells with the learned potential PET-MAD, 64 runs (162 atoms): 2,044 to 5,319 s each on 4 vCPUs (AMD EPYC, Intel Xeon).", "r²SCAN relaxation in our DFT code, 128 runs (162 atoms): 120 to 1,355 s each on 16 vCPUs (AMD EPYC, Intel Xeon).", "HSE06 single point in our DFT code, 4 runs (162 atoms): 487 to 841 s each on 16 vCPUs (AMD EPYC)."]}